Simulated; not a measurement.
{"formula": "SnSb3Se6", "space_group": "P2_1/m", "property": "orbital make-up of the electronic states", "method": {"name": "r²SCAN+rVV10, with Löwdin's projections of the states", "program": "our DFT code", "known_error": "In our tests on 61 crystals, our DFT code and VASP agreed within 0.05 eV on a centre and 1 point on a share nine times in ten, but another choice of orbitals often changes a share by 10 to 60% of itself, and typically moves a centre by 0.1 eV, or by 0.3 for an early metal's d and 0.7 for a metal's p."}, "notes": ["Our DFT code projects the states on free atoms' orbitals, made orthogonal by Löwdin's method, and our own script averages over energy, so counts and shares are approximate.", "A shell's centre is the mean energy of the middle 80% of its filled states, over all its element's atoms, and its marks are the means around their 10% and 90% points. Its count includes its share of the bonds, so a formally empty shell has one too.", "Energies are from the Fermi level, and states are counted down to −17 eV. A shell may have gaps between its marks, so its centre is a mean and needn't be a level. Weight in a distant band can pull a mark far out, and the centre too.", "Densities of states are of both spins, and are converged to about 5%, except beside narrow peaks and in dips. Those at the Fermi level are averaged over about 0.1 eV, so beside a steep edge they take in its tail.", "The rest of the states lies in shells that aren't named, such as most elements' outer s, or in no orbital, as between the atoms.", "These states are calculated without spin–orbit coupling, which would split Sb 5p, Se 4p and Sn 5p."], "caution": "The crystal's structure or ground state is in some doubt; see the notes after the results.", "values": {"filled_shells": {"Sn 5s": {"electrons_per_atom": 1.8, "centre_eV": -5.66, "lower_mark_eV": -9.1, "upper_mark_eV": -0.5}, "Sn 5p": {"electrons_per_atom": 1.8, "centre_eV": null, "lower_mark_eV": null, "upper_mark_eV": -1.1}, "Sb 5s": {"electrons_per_atom": 1.9, "centre_eV": -8.61, "lower_mark_eV": -13.0, "upper_mark_eV": -1.4}, "Sb 5p": {"electrons_per_atom": 2.5, "centre_eV": null, "lower_mark_eV": null, "upper_mark_eV": -2.0}, "Se 4p": {"electrons_per_atom": 4.4, "centre_eV": -2.72, "lower_mark_eV": -6.1, "upper_mark_eV": -0.7}}, "states_at_the_fermi_level_per_eV_per_atom": 0.31, "mean_states_per_eV_per_atom_in_ranges_from_the_fermi_level": {"−1.5 to 0 eV": 0.57, "−0.3 to 0 eV": 0.48, "0 to 0.3 eV": 0.27, "0 to 1.5 eV": 0.11}, "shares_at_the_fermi_level_percent": {"Se 4p": 69, "Sb 5s": 12, "Sn 5s": 9, "Sb 5p": 4, "Sn 5p": 3, "the rest": 3}, "states_at_the_fermi_level_per_eV_per_atom_of_its_element": {"Sn 5s": 0.27, "Sn 5p": 0.11, "Sb 5s": 0.13, "Sb 5p": 0.042, "Se 4p": 0.36}}, "structure": {"cell": {"a": 11.835, "b": 3.934, "c": 12.403, "beta": 107.55}, "sites": [["Sn", "2e", 0.1711, 0.25, 0.4837], ["Sb", "2e", 0.3519, 0.25, 0.9494], ["Sb", "2e", 0.587, 0.25, 0.6411], ["Sb", "2e", 0.9455, 0.25, 0.1751], ["Se", "2e", -0.0079, 0.25, 0.6274], ["Se", "2e", 0.1324, 0.25, 0.9861], ["Se", "2e", 0.246, 0.25, 0.2883], ["Se", "2e", 0.567, 0.25, 0.8829], ["Se", "2e", 0.6113, 0.25, 0.4346], ["Se", "2e", 0.7431, 0.25, 0.2217]], "relaxed_in": "r²SCAN+rVV10", "starting_structure": "a calculated one from the Alexandria database"}, "ground_state": {"method": "r²SCAN+rVV10", "program": "our DFT code", "energy_above_hull_meV_per_atom": 59, "magnetic_order": "none"}, "notes_on_the_results": {"notes": ["Part of Sn 5p lies far down, among the s bands, which pull its lower mark down to −13.0 eV, and can pull its centre too, which comes out at −4.10 eV, so neither is given as a value.", "Part of Sb 5p lies far down, among the s bands, which pull its lower mark down to −11.6 eV, and can pull its centre too, which comes out at −4.41 eV, so neither is given as a value.", "Within 1.5 eV of the Fermi level the density of states, per eV and atom and averaged over about 0.1 eV, is highest (0.87) at the lower end of that range. Unaveraged, it is under 0.002, as in a gap or a very light band, from about +0.52 to +1.22 eV.", "The remaining notes are on the crystal's structure and ground state.", "Started from a learned potential's guess instead, DFT relaxes the crystal into another form, with space group P2_1/m and 27.67 Å³ per atom, which is 16 meV per atom lower, and which the energy above the hull doesn't count."]}, "run_times": {"this_property": ["Our DFT code, r²SCAN+rVV10 single point with density of states (20 atoms, 108 k-points, 612-point k-mesh for the density of states): 2.2 min on 16 vCPUs (AMD EPYC)."]}}